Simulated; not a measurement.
{"formula": "CuSe2Br6", "space_group": "P-1", "property": "band gap", "method": {"name": "HSE06, without phonons or spin–orbit coupling", "program": "dft", "known_error": "In our tests on 44 magnetic insulators of 3d metals, HSE06 missed the measured gap, mostly an edge of absorption, by 0.7 eV on average, and was usually too wide."}, "notes": ["Whether the gap is direct is judged in the zone of the magnetic cell, which is twice as large as the crystal's primitive cell and folds its bands.", "The remaining notes are on the crystal's structure and ground state.", "r²SCAN binds monovalent Cu in halides too weakly against divalent Cu and the metal, by 0.3 to 0.5 eV for each Cu atom in our tests against measurement. So it makes the real CuCl, CuBr and CuI unstable, and halides with less Cu too stable.", "A non-collinear magnetic order, of which none was calculated, may be lower.", "r²SCAN+rVV10 can choose the wrong magnetic order, or give one to a crystal that really has none."], "caution": "The crystal's structure or ground state is in some doubt; see the notes after the results.", "values": {"band_gap_eV": 1.43, "gap_type": "indirect", "least_direct_gap_eV": 1.55, "sizes_of_the_largest_moments_within_atomic_spheres_μB": {"Cu": 0.44}}, "structure": {"cell": {"a": 4.057, "b": 7.677, "c": 8.883, "alpha": 103.8, "beta": 101.64, "gamma": 90.94}, "sites": [["Cu", "1a", 0, 0, 0], ["Se", "2i", 0.3345, 0.2269, 0.2238], ["Br", "2i", 0.075, 0.4934, 0.2063], ["Br", "2i", 0.2315, 0.1926, 0.4645], ["Br", "2i", 0.3342, 0.1462, 0.8652]], "relaxed_in": "r²SCAN+rVV10", "starting_structure": "a calculated one, made by putting other elements into a structure from the Materials Project or the Crystallography Open Database and relaxing it with the learned potential PET-OMat"}, "ground_state": {"method": "r²SCAN+rVV10", "program": "dft", "energy_above_hull_meV_per_atom": 24, "band_gap_eV": 0.45, "magnetic_order": "antiferromagnetic"}, "notes_on_the_results": {"notes": ["The remaining notes are on the crystal's structure and ground state.", "The crystal's relaxation moved far from the starting structure."]}, "run_times": {"this_property": ["HSE06 single point with band energies (18 atoms, 18 k-points, bands at 9 k-points, spin-polarised): 52 s on 32 vCPUs (Intel Xeon)."]}}